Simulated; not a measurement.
{"formula": "CdGeAs2", "space_group": "I-42d", "property": "the volume at which its energy is least, and the bulk modulus", "method": {"name": "AFQMC on the volume, starting from the crystal as relaxed in r²SCAN+rVV10", "program": "Our DFT code; VASP 6.6.1", "by_quantity": ["bulk modulus: AFQMC, under hydrostatic pressure; in a supercell of 8 atoms, carried to the infinite crystal by the RPA", "volume: AFQMC; in a supercell of 8 atoms, carried to the infinite crystal by the RPA"], "in_general": "Auxiliary-field quantum Monte Carlo (AFQMC), without a constraint, in a supercell of up to 168 electrons, carried to the infinite crystal by Hartree–Fock and the random-phase approximation (RPA). It takes three volumes, without vibrations. For twelve simple crystals its volumes lay 0.9% above the measurements in Goldzak et al. (2022) on average, and r²SCAN's 1.2%. Its bulk moduli missed by 2% (at most 8%), and r²SCAN's by 3%. Our DFT code does the random walk, with harder atomic datasets than a ground state's, at their own cutoff. VASP gives Hartree–Fock and the RPA. Our own scripts choose the supercells, extrapolate in the basis and the k-mesh, and add the parts.", "caveats": ["Our DFT code calculated the energy by auxiliary-field quantum Monte Carlo (AFQMC) at 22.56, 24.93 and 27.55 Å³ per atom, in a supercell of 8 atoms at one k-point, with a basis made from PBEsol's orbitals. VASP carried it to the infinite crystal by the random-phase approximation (RPA) on Hartree–Fock orbitals. The cell's shape changes as it does under a slight pressure in r²SCAN+rVV10. At each volume, r²SCAN+rVV10 relaxed the atoms.", "The errors are judged from the walk's noise, and from our tests on other crystals against measurements and in larger supercells.", "Correlation in the outer cores of Al and As is left out here, and in tests with the RPA that omission enlarged three compounds' volumes by 0.7 to 2.5%."]}, "notes": ["Our DFT code calculated the energy by auxiliary-field quantum Monte Carlo (AFQMC) at 22.56, 24.93 and 27.55 Å³ per atom, in a supercell of 8 atoms at one k-point, with a basis made from PBEsol's orbitals. VASP carried it to the infinite crystal by the random-phase approximation (RPA) on Hartree–Fock orbitals. The cell's shape changes as it does under a slight pressure in r²SCAN+rVV10. At each volume, r²SCAN+rVV10 relaxed the atoms.", "The errors are judged from the walk's noise, and from our tests on other crystals against measurements and in larger supercells. The curve's shape is r²SCAN+rVV10's: the volume takes only its slope from AFQMC, and the bulk modulus its curvature too."], "structure": {"cell": {"a": 5.956, "c": 11.243}, "sites": [["Cd", "4a", 0, 0, 0], ["Ge", "4b", 0, 0, 0.5], ["As", "8d", 0.2784, 0.25, 0.125]], "relaxed_in": "r²SCAN+rVV10", "starting_structure": "a calculated one from the Materials Project"}, "values": {"volume_by_AFQMC_in_Å³_per_atom": 24.87, "correction_by_AFQMC_to_the_volume_in_%": -0.2, "bulk_modulus_by_AFQMC_in_GPa": 73}, "notes_on_the_results": {"notes": ["Volume by AFQMC: 24.87 ± 0.27 Å³ per atom, with the atoms at rest, which is 0.2% smaller than r²SCAN+rVV10's 24.93. The difference is no more than the error, so it doesn't settle which volume is the larger.", "Bulk modulus by AFQMC: 73 ± 6 GPa, at that volume. On the same path r²SCAN+rVV10 gives 64 GPa, at its own volume.", "From the smallest volume to the largest, AFQMC's energy changes by −4 meV per atom, and r²SCAN+rVV10's by −9. Of AFQMC's, Hartree–Fock gives −131, the RPA's correlation 153 and the walk −26.", "Found in the same way, and set against r²SCAN+rVV10's, the volume with Hartree–Fock alone is over 5% larger, and with the RPA on Hartree–Fock orbitals it is about 2% smaller."], "on_the_method": {"uncertainty_of_the_calculation": {"bulk modulus": "6.0 GPa", "volume": "0.27 Å³ per atom"}}}, "run_times": {"this_calculation": ["Our DFT code, PBEsol ground state (8 atoms, 3×3×3 k-mesh): 6 s on 4 vCPUs (AMD EPYC).", "Our DFT code, r²SCAN+rVV10 relaxation in a fixed cell, 5 runs (8 atoms, 200 k-points): from 9 s (1 step) to 27 s (3 steps) on 16 vCPUs, summing to 93 s.", "Our DFT code, free-projection AFQMC energy with its PBEsol orbitals, 3 runs (8 atoms, 1 k-point, 52 correlated electrons, 169 orbitals): from 3.6 min to 11 min (both of those: statistical error of 1.1 meV per atom) on 32 vCPUs, summing to 21 min."]}}